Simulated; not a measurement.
{"formula": "LaY6In", "space_group": "P4/mmm", "property": "magnetic ground state among collinear orders", "method": {"name": "r²SCAN", "program": "dft", "known_error": "On metals with no moment on V to Ni or in an f shell in our tests, it told rightly whether a magnet has a net moment or is an antiferromagnet in 4 of 7, gave moments to 7 of 18 that have no magnetic order, and made weak magnets' moments several times too large. Its competing phases and elements may have used any of our builds. Put on one zero, their energies agreed within 0.13 meV per atom in nine of ten, but about one magnetic run in fifty ended in another state."}, "notes": ["The moments are spins alone, and a site's is that within a sphere whose radius is about 0.4 of its atom's shortest bond.", "A label such as Y1 counts that element's sites, in the structure's order.", "The polarisation is averaged over about 0.1 eV.", "r²SCAN can give a metal moments that are too large, or that the real one lacks, and can choose the wrong order."], "caution": "Some of these results are doubtful; see the notes after them.", "structure": {"cell": {"a": 5.048, "c": 9.992}, "sites": [["La", "1a", 0, 0, 0], ["Y", "1c", 0.5, 0.5, 0], ["Y", "1d", 0.5, 0.5, 0.5], ["Y", "4i", 0, 0.5, 0.2602], ["In", "1b", 0, 0, 0.5]], "relaxed_in": "r²SCAN", "starting_structure": "a calculated one from the Alexandria database"}, "values": {"magnetic_order": "ferrimagnetic", "kind_of_order_is_decided_in_this_method": false, "net_moment_μB_per_formula_unit": 0.79, "magnetisation_T": 0.036, "site_moments_μB": {"La": -0.05, "Y1": -0.08, "Y2": 0.37, "Y3": [0.49, -0.34], "In": -0.04}, "spin_polarisation_at_fermi_level_percent": 46, "list_of_orders": [{"order": "parallel spins (0.3 μB on only half of the Y)", "energy_meV_per_magnetic_atom": -14.9}, {"order": "spins opposed in all of the Y2–Y2 pairs at 4.96 Å (0.4 μB on only 1/5 of the Y)", "energy_meV_per_magnetic_atom": -14.1}, {"order": "the ground state's order (spins opposed in half of the Y2–Y3 pairs at 3.47 Å, none of the Y2–Y2 pairs at 4.96 Å and all of the Y3–Y3 pairs at 5.46 Å)", "energy_meV_per_magnetic_atom": -11.1}, {"order": "parallel spins (0.3 μB on Y)", "energy_meV_per_magnetic_atom": 0}]}, "ground_state": {"method": "r²SCAN", "program": "dft", "energy_above_hull_meV_per_atom": 81}, "notes_on_the_results": {"notes": ["By their coarse meshes of k-points, the list's energies can be several meV off.", "The magnetic order is undecided, since the lowest states are too close to rank with confidence. One of them has a net moment of 1.2 μB per formula unit, and the values are for another. Spins are opposed in half of the Y2–Y3 pairs at 3.48 Å and in none of the Y3–Y3 pairs at 3.57 Å.", "This is the lowest state found from 15 collinear starts. The list's distances and energies, per magnetic atom, are from rougher runs with fewer k-points, on the structure relaxed from parallel spins. With the two compared states relaxed and with the full k-points, this state lies 3.7 meV per magnetic atom below parallel spins. The list leaves out further states, from −6.6 up. The atoms that count as magnetic here are 5/6 of the Y.", "In its magnetic order, a distortion shifts atoms by up to 0.04 Å, which is averaged out in the structure that is given."]}}